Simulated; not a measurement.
{"formula": "La2PtP2", "space_group": "P6_3/mmc", "property": "relaxed structure and formation energy", "method": {"name": "r²SCAN", "program": "our DFT code", "known_error": "On compounds other than oxides and halides in our tests, it missed measured formation enthalpies by 0.06 eV per atom and volumes by 1.6% on average. Its competing phases and elements may have used any of our builds. Put on one zero, their energies agreed within 0.13 meV per atom in nine of ten, but about one magnetic run in fifty ended in another state."}, "notes": ["A learned potential took the relaxation's first steps, and DFT finished it. No distortion of lower symmetry was looked for, except any that an order of spins or orbitals brings, so the crystal may be unstable against one.", "The values with spin–orbit coupling rest on a further run, with no atom moved. All the others leave it out. In our tests on six compounds, our DFT code and VASP differed by 0.01 eV per atom on average in the coupling's effect on the formation energy.", "The hull is built from a list of measured and predicted phases of these elements, in the same method. Most of those were relaxed by a learned potential and then loosely by DFT, which in a few left the potential's cell as it was.", "In our tests the cohesive energies of 22 transition metals missed by 0.4 eV per atom on average, and a compound carries its elements' errors in proportion.", "The states at the Fermi level are averaged over about 0.1 eV.", "A label such as P1 counts that element's sites, in the structure's order.", "The formation energy is relative to double hcp La, fcc Pt and black P (measured enthalpies usually start from red P or else from white P, which lies higher).", "Our list of phases has no other structure of this formula, so none was compared."], "values": {"formation_energy_eV_per_atom": -1.654, "energy_above_hull_meV_per_atom": 7, "cohesive_energy_eV_per_atom": 5.72, "band_gap_eV": 0.0, "states_at_fermi_level_per_eV_per_atom": 0.22, "unenhanced_sommerfeld_coefficient_mJ_per_K2_per_mol_of_atoms": 0.53, "density_g_per_cm3": 7.45, "volume_Å3_per_atom": 23.83, "magnetic_order": "none", "formation_energy_with_spin_orbit_eV_per_atom": -1.644, "band_gap_with_spin_orbit_eV": 0.0, "states_at_fermi_level_with_spin_orbit_per_eV_per_atom": 0.21, "dimensions_of_bonding": 3, "is_polar": false, "nearest_neighbours_Å": {"Pt–P": 2.45, "La–P": 3.02}, "neighbours": {"La": "6 P (3 at 3.02 and 3 at 3.19 Å) and 3 Pt at 3.19 Å [LaP₆ octahedron, angles 83 to 94°]", "Pt": "3 P at 2.45 Å and 6 La at 3.19 Å [PtP₃ trigonal plane]", "P1": "6 La at 3.02 Å", "P2": "3 Pt at 2.45 Å and 6 La at 3.19 Å"}, "lowest_mixture_of_other_formulas": [{"formula": "LaPtP", "space_group": "P6_3/mmc", "share_of_atoms": 0.6, "formation_energy_eV_per_atom": -1.553, "structure_is_from": "the Materials Project"}, {"formula": "LaP", "space_group": "Fm-3m", "share_of_atoms": 0.4, "formation_energy_eV_per_atom": -1.823, "structure_is_from": "the Materials Project"}], "energy_above_that_mixture_meV_per_atom": 7}, "structure": {"cell": {"a": 4.24, "c": 15.309}, "sites": [["La", "4f", "1/3", "2/3", 0.6159], ["Pt", "2b", 0, 0, 0.25], ["P", "2a", 0, 0, 0], ["P", "2c", "1/3", "2/3", 0.25]], "relaxed_in": "r²SCAN", "before_relaxation": {"source": "a calculated one, made by putting other elements into a structure from the Materials Project or the Crystallography Open Database and relaxing it with the learned potential PET-OMat", "space_group": "P6_3/mmc", "cell": {"a": 4.258, "c": 15.108}, "sites": [["La", "4f", "1/3", "2/3", 0.6151], ["Pt", "2b", 0, 0, 0.25], ["P", "2a", 0, 0, 0], ["P", "2c", "1/3", "2/3", 0.25]]}}, "notes_on_the_results": {"notes": ["Through its 6 P, La shares a face with 1 La, edges with 9 La and 3 Pt, and corners with 9 La (La–P–La 135 to 180°) and 3 Pt. Through its 3 P, Pt shares edges with 6 La, and corners with 6 La and 6 Pt (Pt–P–Pt 120°).", "No lower state came from starting with parallel spins.", "Its electrons could fill whole bands, but these overlap the next by at least 0.75 eV."]}, "run_times": {"relaxation_and_ground_state": ["Our DFT code, r²SCAN single point, 5 runs (10 atoms): from 8 s (243 k-points, light settings) to 19 s (243 k-points, spin-polarised, light settings) on 4 vCPUs (AMD EPYC), summing to 72 s.", "Our DFT code, r²SCAN relaxation, 2 runs (10 atoms): 8 s (243 k-points, 6 steps) and 12 s (576 k-points, 4 steps) on 16 vCPUs (AMD EPYC).", "Our DFT code, r²SCAN single point with band energies (10 atoms, 243 k-points, bands at 108 k-points): 9 s on 16 vCPUs (AMD EPYC).", "Our DFT code, r²SCAN single point with density of states (10 atoms, 98 k-points, 784-point k-mesh for the density of states): 18 s on 4 vCPUs (AMD EPYC).", "Our DFT code, r²SCAN+SOC single point with density of states (10 atoms, 98 k-points, 784-point k-mesh for the density of states): 23 s on 16 vCPUs (AMD EPYC).", "Together these used 20 vCPU-minutes."]}}